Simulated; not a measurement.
{"formula": "Ba2Cu3O6", "space_group": "P2/m", "property": "band gap", "method": {"name": "HSE06, without phonons or spin–orbit coupling", "program": "dft", "known_error": "In our tests on nine magnetic oxides of copper, HSE06's gap was always wider than the measured one, by 1.4 eV on average."}, "notes": ["HSE06 can hold up moments and open a false gap in a compound of more than divalent copper that is really a metal.", "Coordinates of k are in the reciprocal axes of the conventional cell.", "The remaining notes are on the crystal's structure and ground state.", "r²SCAN can choose the wrong magnetic order, or give one to a crystal that really has none."], "structure": {"cell": {"a": 8.202, "b": 7.402, "c": 11.717, "beta": 103.64}, "sites": [["Ba", "2m", 0.0106, 0, 0.2492], ["Ba", "2m", 0.4543, 0, 0.2535], ["Ba", "2n", 0.1507, 0.5, 0.2473], ["Ba", "2n", 0.2908, 0.5, 0.7502], ["Cu", "2i", 0, 0.2504, 0], ["Cu", "2l", 0.5, 0.2444, 0.5], ["Cu", "4o", 0.1646, 0.2519, 0.5], ["Cu", "4o", 0.3334, 0.2484, -0.0002], ["O", "4o", 0.0366, 0.2698, 0.6092], ["O", "4o", 0.136, 0.2651, 0.8881], ["O", "4o", 0.2117, 0.2359, 0.1114], ["O", "4o", 0.2842, 0.2306, 0.3877], ["O", "4o", 0.3616, 0.2451, 0.6089], ["O", "4o", 0.4645, 0.2472, 0.8933]], "relaxed_in": "r²SCAN", "starting_structure": "a calculated one from the Alexandria database"}, "values": {"band_gap_eV": 1.66, "gap_type": "indirect, but nearly direct", "valence_top_at": "Γ", "conduction_bottom_at": "zone-boundary point k = (0, 0.5, 0)", "least_direct_gap_eV": 1.68, "least_direct_gap_at": "zone-boundary point k = (0, 0.5, 0)", "sizes_of_the_largest_moments_within_atomic_spheres_μB": {"Cu": 0.7}}, "ground_state": {"method": "r²SCAN", "program": "dft", "energy_above_hull_meV_per_atom": 0, "band_gap_eV": 0.17, "magnetic_order": "antiferromagnetic"}, "run_times": {"this_property": ["HSE06 single point with band energies, 2 runs (44 atoms, 12 k-points, spin-polarised): 92 s (bands at 6 k-points) and 1.9 min (bands at 5 k-points) on 32 vCPUs (AMD EPYC)."]}}